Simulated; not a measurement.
{"formula": "Sr2MgZn3Al4", "space_group": "P-4m2", "property": "optical response and colour of a metal", "method": {"name": "r²SCAN", "program": "dft", "known_error": "In our tests on 21 metals, its reflectance near 633 nm missed the measured one by 4 percentage points in the median, but by 19 to 28 in copper, TiN and AuAl₂, and in an earlier test by 38 in VN."}, "notes": ["The spectrum is that of independent particles, without local fields or spin–orbit coupling. The free electrons' damping isn't calculated, but taken as 0.1 eV. The transitions between bands are smeared by 0.1 eV, and their lifetimes, which would smooth peaks and dips, are left out.", "A reflectance is a flat surface's at normal incidence, and the colour is that of its mirror reflection in daylight. They and ε are means over polarisations. The film is free-standing and has that mean ε, and the sunlight is AM1.5G. The sphere is far smaller than the wavelength, and a value for a range is a mean over photon energy. The dip is the lowest clear local minimum from 390 to 750 nm, and its place is only rough.", "The lowest plasmon is taken as the first energy at which ε₁ rises through zero with an ε₂ under 2, or under 5 if that zero is sharp. The strongest peak of energy loss can lie far higher. Over 8 eV ε₁ often grazes zero, so the plasmon can be many eV wide, and another zero could have counted. Its energy hasn't been tested against measurement."], "structure": {"cell": {"a": 4.362, "c": 11.368}, "sites": [["Sr", "2g", 0, 0.5, 0.2577], ["Mg", "1a", 0, 0, 0], ["Zn", "1b", 0.5, 0.5, 0], ["Zn", "2g", 0, 0.5, 0.6306], ["Al", "1c", 0.5, 0.5, 0.5], ["Al", "1d", 0, 0, 0.5], ["Al", "2g", 0, 0.5, 0.8567]], "relaxed_in": "r²SCAN", "starting_structure": "a calculated one from the Alexandria database"}, "values": {"unscreened_plasma_energy_of_free_electrons_eV": 5.39, "least_unscreened_plasma_energy_over_polarisations_eV": 5.1, "polarisation_of_plasmon_and_onset": "none, as they are those of the mean ε", "lowest_plasmon_eV": 12.05, "interband_onset_eV": null, "reflectance_percent": {"450 nm": 56, "550 nm": 56, "633 nm": 59, "650 nm": 58}, "permittivity_at_633_nm": {"ε1": -4.0, "ε2": 24}, "dip_in_reflectance": {"wavelength_nm": 520, "reflectance_percent": 53}, "interband_ε2": {"0.5 eV": 40, "0.75 eV": 23, "1 eV": 17, "1.25 eV": 13, "1.5 eV": 15, "2 eV": 22, "3 eV": 14, "5 eV": 4.0}, "plasmonic_quality_−ε1/ε2_at_633_nm": 0.17, "colour_CIELAB": {"L*": 80, "a*": 3, "b*": 1, "C*": 3}, "sunlight_absorbed_by_an_opaque_piece_percent": 38, "daylight_through_a_10_nm_film_percent": 24, "width_of_hyperbolic_range_eV": 0.0, "absorption_of_a_small_sphere_in_water_um2_per_um3": {"400 to 700 nm": 15, "700 to 1350 nm": 7.4}, "mean_interband_ε2_from_800_to_2500_nm": 20}, "ground_state": {"method": "r²SCAN", "program": "dft", "energy_above_hull_meV_per_atom": 50, "magnetic_order": "none"}, "notes_on_the_results": {"notes": ["The free electrons' plasma energy is 5.39 eV (5.5 across c and 5.1 along c). The mean ε₁ first rises through zero at 1.55 eV, but with an ε₂ of 16 that is too damped to count as a plasmon. The lowest zero that is sharp, or has little loss, is the plasmon at 12.05 eV.", "Up to 8 eV, the mean ε₂ of the transitions between bands has a local peak of 25 at 1.9 eV. It is already over 1 at 0.3 eV, the lowest energy that is looked at, so no onset is given. A clear window, in which it stays under 1 just above the plasmon, is looked for only where the plasmon lies under 5 eV.", "At 633 nm, by axis, ε is −7.1 + 26i across c and 2.2 + 18i along c. Depending on the polarisation, it reflects 63% across c and 50% along c, a contrast of 14 points by the unrounded values.", "Between 0.5 and 5 eV, a small sphere of it in water absorbs with its most prominent peak at 1.56 eV, where its cross-section for each volume is 11 μm² per μm³ and ε is −2.9 + 11i for the polarisation that absorbs most. By 5 eV that cross-section has risen further, to 117. The sphere's plasmon needs ε₁ near −3.5 and a small ε₂.", "From 1.84 eV to 2.12 eV, ε₁ is negative for one polarisation and positive for another, and that is the widest of several such stretches. But to count as hyperbolic it has to be larger in size than ε₂ in both, and no such range is 0.05 eV wide. Within that stretch it comes nearest at 1.91 eV, where ε is −4.9 + 29i across c and 2.8 + 17i along c."]}, "run_times": {"this_property": ["r²SCAN single point with independent-particle optics (10 atoms, 294 k-points, 147-point k-mesh for the optics, 113 bands, k·p interpolation between the k-points): 73 s on 4 vCPUs (AMD EPYC)."]}}